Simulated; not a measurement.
{"material": "amorphous CaO on 4H-SiC", "family": "amorphous insulators on GaN and silicon carbide", "design": {"channel": "4H-SiC", "host": "Ca", "guest": null, "share": 0.2, "nitrogen": 0}, "what": "one cell of amorphous CaO", "formula": "Ca56O56", "method": "Quenched from the melt with the learned potential PET-MAD, which also gave the vibrations, and relaxed with its cell in r²SCAN (our DFT code). The gap with vibrations is from one snapshot, so its difference from the gap at rest is noisy. A gap is at Γ. It passes over one filled level for every 20 anions, and up to as many empty ones that are spread over fewer than ten atoms. Our DFT code is version 0.2.0, and VASP is version 6.6.1, in our patched build r10. PET-MAD gives forces in two ways, as the gradient of its energy and by a quicker direct prediction, which needn't agree with it. This cell was quenched with the gradient, and the glasses in the method's own check against measurements with the direct forces. The optical permittivity is from r²SCAN in VASP.", "check_against_measurements": {"summary": "Barriers for holes were compared with 18 photoemission values from three groups, mostly of simple oxides on GaN. A change of insulator within one group's values was 0.63 eV off, against 1.03 eV for predicting no change, but among the metal oxides alone it was hardly better than predicting no change. Barriers for electrons failed the same check (1.6 eV off, no better than no change), and oxynitrides, the interface's own dipole and the other properties are unchecked.", "properties": {"barrier for holes": {"bar": "missed, with an error in a change of 0.63 eV, where 0.5 was allowed and predicting no change gives 1.03", "least_change_taken_as_resolved": "0.65 eV"}}, "failed": {"barrier for electrons": "an error in a change of 1.63 eV, against a bar of 0.50 and 1.60 for predicting no change"}}, "known_limit": "Against 12 measured cases on GaN and SiC, ten of this method's conduction edges were within about 0.8 eV, as often high as low. MgO's was about 3 eV too low, and that of an oxide of Al and Ti 1.5 eV too high. So a change in the barrier for electrons between insulators was no better than predicting none.", "caveats": ["By our own rule, a cell is partly crystallised if its cations' strongest Bragg peak is over half a perfect crystal's. Glassy ones have 0.15 to 0.4 of it, and some lie between.", "The hybrid's gaps of these glasses can miss those of real films by about 2 eV either way. Silica's is 9.9 eV against a measured 8.9 (Afanas'ev and Stesmans, 2000), and MgO's barriers on GaN are 2.3 eV for holes and 0.1 for electrons, against a measured 1.2 and 2.8 (Supardan and colleagues, 2019)."], "quench_ps": 13.8, "partly_crystallised": false, "density_g_cm3": 2.971, "optical_permittivity_zz": 3.36, "gap_ev": {"r2scan": 3.293, "hse06": 4.209, "dielectric_dependent_pbe0": 5.339, "dielectric_dependent_pbe0_with_vibrations": 4.998}, "cations": {"Ca": {"anions_around": 5.161, "median_bond_angstrom": 2.347}}, "largest_force_left_ev_angstrom": 0.04, "structure_from_learned_potential": {"lattice_angstrom": [[12.081, 0.0, 0.0], [0.0, 12.081, 0.0], [0.0, 0.0, 12.081]], "sites_fractional": [["Ca", 0.3399, 0.9643, 0.5462], ["O", 0.0915, 0.4537, 0.867], ["Ca", 0.7554, 0.4805, 0.6937], ["Ca", 0.4635, 0.2451, 0.8267], ["Ca", 0.0813, 0.0976, 0.1182], ["Ca", 0.7002, 0.4502, 0.9725], ["Ca", 0.4685, 0.5116, 0.8316], ["O", 0.8965, 0.5743, 0.5433], ["Ca", 0.8109, 0.1018, 0.056], ["O", 0.268, 0.3997, 0.2234], ["O", 0.9157, 0.056, 0.4617], ["Ca", 0.9119, 0.5965, 0.212], ["Ca", 0.8847, 0.9917, 0.8283], ["O", 0.7339, 0.7926, 0.5718], ["O", 0.0987, 0.9293, 0.1931], ["O", 0.1857, 0.6718, 0.7195], ["O", 0.3009, 0.0456, 0.1112], ["Ca", 0.1169, 0.8451, 0.8143], ["O", 0.1473, 0.3845, 0.5489], ["Ca", 0.7823, 0.3687, 0.2004], ["O", 0.0802, 0.5692, 0.2842], ["O", 0.1231, 0.2646, 0.0353], ["Ca", 0.9574, 0.9428, 0.3163], ["Ca", 0.5739, 0.014, 0.7347], ["O", 0.7603, 0.536, 0.2979], ["O", 0.5252, 0.0843, 0.9048], ["O", 0.4538, 0.5597, 0.2738], ["O", 0.0282, 0.7199, 0.9403], ["O", 0.8597, 0.4036, 0.8269], ["O", 0.6924, 0.2744, 0.372], ["Ca", 0.6181, 0.6036, 0.2045], ["Ca", 0.2654, 0.5202, 0.6307], ["Ca", 0.8856, 0.7197, 0.6605], ["O", 0.2838, 0.1714, 0.829], ["O", 0.9145, 0.1582, 0.903], ["Ca", 0.7387, 0.6529, 0.4452], ["Ca", 0.9819, 0.201, 0.3666], ["Ca", 0.5296, 0.3723, 0.3177], ["Ca", 0.789, 0.415, 0.4484], ["O", 0.6114, 0.3883, 0.8046], ["O", 0.8237, 0.3228, 0.6091], ["O", 0.6432, 0.0717, 0.1469], ["Ca", 0.5687, 0.2343, 0.0783], ["Ca", 0.2274, 0.0203, 0.3228], ["O", 0.6023, 0.4109, 0.1458], ["O", 0.7806, 0.6447, 0.7911], ["Ca", 0.2682, 0.5704, 0.2951], ["Ca", 0.7135, 0.1854, 0.5634], ["Ca", 0.8083, 0.9603, 0.5736], ["Ca", 0.6047, 0.7317, 0.6951], ["O", 0.4859, 0.8566, 0.1148], ["Ca", 0.101, 0.1379, 0.8632], ["O", 0.9223, 0.7788, 0.2298], ["O", 0.0767, 0.1745, 0.6847], ["Ca", 0.2349, 0.8707, 0.0781], ["Ca", 0.7303, 0.1051, 0.3092], ["Ca", 0.4273, 0.7735, 0.2717], ["O", 0.2892, 0.1334, 0.4921], ["Ca", 0.9373, 0.5615, 0.8956], ["O", 0.4843, 0.8812, 0.6308], ["O", 0.1199, 0.8961, 0.4278], ["O", 0.655, 0.0385, 0.4621], ["Ca", 0.1844, 0.6185, 0.8991], ["Ca", 0.1088, 0.7613, 0.2846], ["O", 0.42, 0.3705, 0.4699], ["O", 0.5794, 0.72, 0.3746], ["O", 0.6051, 0.6155, 0.0108], ["O", 0.3486, 0.5633, 0.9582], ["O", 0.962, 0.8901, 0.6849], ["O", 0.4095, 0.3112, 0.0034], ["O", 0.9055, 0.105, 0.2153], ["O", 0.2177, 0.9009, 0.6593], ["O", 0.5337, 0.1907, 0.6389], ["Ca", 0.955, 0.3309, 0.9672], ["Ca", 0.5181, 0.3821, 0.6219], ["O", 0.299, 0.8304, 0.9038], ["Ca", 0.7623, 0.2428, 0.8183], ["Ca", 0.088, 0.3877, 0.193], ["Ca", 0.1573, 0.7591, 0.5554], ["O", 0.4489, 0.2055, 0.2657], ["O", 0.7992, 0.9149, 0.9793], ["Ca", 0.2603, 0.3028, 0.3977], ["Ca", 0.4498, 0.7319, 0.9837], ["O", 0.4529, 0.6169, 0.6788], ["O", 0.4123, 0.9441, 0.3696], ["O", 0.1465, 0.1897, 0.28], ["Ca", 0.2997, 0.2322, 0.1429], ["O", 0.7464, 0.2721, 0.0207], ["Ca", 0.7216, 0.7395, 0.9339], ["Ca", 0.9663, 0.8513, 0.0566], ["Ca", 0.6095, 0.9491, 0.0048], ["Ca", 0.035, 0.4949, 0.4466], ["O", 0.8854, 0.4793, 0.0675], ["O", 0.5757, 0.8212, 0.8582], ["Ca", 0.2473, 0.3557, 0.9075], ["O", 0.2656, 0.7341, 0.1966], ["Ca", 0.4725, 0.5898, 0.4707], ["O", 0.2726, 0.6356, 0.4738], ["Ca", 0.0699, 0.0149, 0.5823], ["Ca", 0.3528, 0.7768, 0.7305], ["Ca", 0.9949, 0.3423, 0.6839], ["Ca", 0.4171, 0.4706, 0.1041], ["O", 0.3565, 0.3874, 0.7403], ["O", 0.0765, 0.9743, 0.9476], ["O", 0.7514, 0.0685, 0.7165], ["O", 0.6403, 0.5108, 0.5371], ["Ca", 0.4767, 0.1602, 0.453], ["Ca", 0.5754, 0.877, 0.467], ["O", 0.9443, 0.374, 0.3257], ["Ca", 0.2506, 0.2369, 0.6498], ["Ca", 0.4674, 0.0237, 0.2069], ["Ca", 0.3467, 0.0272, 0.9246]]}, "structure_after_r2scan": {"lattice_angstrom": [[12.147, -0.003, -0.028], [-0.003, 12.105, -0.193], [-0.028, -0.193, 11.942]], "sites_fractional": [["Ca", 0.3234, 0.9411, 0.5294], ["O", 0.0874, 0.4481, 0.8641], ["Ca", 0.7547, 0.4782, 0.6966], ["Ca", 0.4616, 0.246, 0.8223], ["Ca", 0.0753, 0.0995, 0.1166], ["Ca", 0.7015, 0.4495, 0.9705], ["Ca", 0.4705, 0.5125, 0.8354], ["O", 0.8974, 0.5794, 0.547], ["Ca", 0.8087, 0.1018, 0.056], ["O", 0.2738, 0.3996, 0.2246], ["O", 0.922, 0.0559, 0.4642], ["Ca", 0.9166, 0.5953, 0.2184], ["Ca", 0.8847, 0.9902, 0.8297], ["O", 0.7318, 0.796, 0.58], ["O", 0.0992, 0.9341, 0.193], ["O", 0.1857, 0.6663, 0.7146], ["O", 0.3035, 0.0445, 0.1063], ["Ca", 0.1166, 0.8424, 0.8142], ["O", 0.1486, 0.3829, 0.5436], ["Ca", 0.7812, 0.3702, 0.2001], ["O", 0.085, 0.5718, 0.2942], ["O", 0.1239, 0.2658, 0.0363], ["Ca", 0.961, 0.9446, 0.3155], ["Ca", 0.5724, 0.0205, 0.7227], ["O", 0.7641, 0.5375, 0.3005], ["O", 0.5244, 0.0845, 0.898], ["O", 0.4535, 0.5668, 0.2708], ["O", 0.0307, 0.7197, 0.9388], ["O", 0.8581, 0.4023, 0.8295], ["O", 0.6878, 0.2746, 0.3733], ["Ca", 0.6197, 0.6002, 0.2076], ["Ca", 0.2777, 0.5162, 0.6185], ["Ca", 0.8801, 0.7215, 0.6708], ["O", 0.2828, 0.1717, 0.8286], ["O", 0.916, 0.1572, 0.9079], ["Ca", 0.7404, 0.6532, 0.4503], ["Ca", 0.9844, 0.2043, 0.3742], ["Ca", 0.5233, 0.3689, 0.3223], ["Ca", 0.7875, 0.4161, 0.4482], ["O", 0.6115, 0.3859, 0.8031], ["O", 0.8301, 0.3244, 0.6038], ["O", 0.6396, 0.0784, 0.1446], ["Ca", 0.5718, 0.2357, 0.0694], ["Ca", 0.23, 0.0293, 0.3174], ["O", 0.6006, 0.4068, 0.1527], ["O", 0.7784, 0.6416, 0.8006], ["Ca", 0.2723, 0.5721, 0.3], ["Ca", 0.714, 0.1891, 0.562], ["Ca", 0.8123, 0.9615, 0.5725], ["Ca", 0.6009, 0.7308, 0.697], ["O", 0.496, 0.8551, 0.1157], ["Ca", 0.1016, 0.1394, 0.865], ["O", 0.9282, 0.778, 0.2296], ["O", 0.076, 0.178, 0.6871], ["Ca", 0.2284, 0.8728, 0.0731], ["Ca", 0.7311, 0.1054, 0.3081], ["Ca", 0.4309, 0.7733, 0.2702], ["O", 0.2882, 0.1241, 0.4944], ["Ca", 0.9352, 0.562, 0.8992], ["O", 0.4786, 0.8816, 0.6256], ["O", 0.1343, 0.8994, 0.429], ["O", 0.6611, 0.0359, 0.462], ["Ca", 0.1817, 0.6136, 0.8921], ["Ca", 0.1166, 0.7645, 0.2835], ["O", 0.4064, 0.4113, 0.4743], ["O", 0.5864, 0.7204, 0.3728], ["O", 0.5919, 0.605, 0.009], ["O", 0.3404, 0.5543, 0.9568], ["O", 0.9637, 0.8892, 0.6833], ["O", 0.4114, 0.3096, 0.0035], ["O", 0.9048, 0.1037, 0.2165], ["O", 0.2145, 0.8981, 0.6639], ["O", 0.5338, 0.1926, 0.632], ["Ca", 0.9553, 0.3335, 0.9697], ["Ca", 0.5162, 0.3852, 0.6193], ["O", 0.2977, 0.8283, 0.9021], ["Ca", 0.7658, 0.2411, 0.8194], ["Ca", 0.0952, 0.3814, 0.2003], ["Ca", 0.1477, 0.7547, 0.5573], ["O", 0.4307, 0.2039, 0.2838], ["O", 0.7966, 0.9133, 0.9785], ["Ca", 0.2719, 0.2993, 0.3963], ["Ca", 0.4412, 0.73, 0.9873], ["O", 0.4533, 0.614, 0.6815], ["O", 0.4222, 0.9487, 0.3663], ["O", 0.1451, 0.195, 0.2791], ["Ca", 0.2997, 0.232, 0.1374], ["O", 0.7475, 0.273, 0.0197], ["Ca", 0.7105, 0.734, 0.9443], ["Ca", 0.9632, 0.8505, 0.0561], ["Ca", 0.6069, 0.9498, 0.9978], ["Ca", 0.0318, 0.4917, 0.4499], ["O", 0.8784, 0.486, 0.0666], ["O", 0.5683, 0.8117, 0.8633], ["Ca", 0.2493, 0.3601, 0.9074], ["O", 0.2692, 0.7365, 0.1903], ["Ca", 0.4744, 0.5957, 0.4715], ["O", 0.2854, 0.6601, 0.4745], ["Ca", 0.0734, 0.0152, 0.5848], ["Ca", 0.3506, 0.7743, 0.7256], ["Ca", 0.9994, 0.3472, 0.6881], ["Ca", 0.4205, 0.4723, 0.1029], ["O", 0.3576, 0.3851, 0.7387], ["O", 0.0737, 0.9742, 0.9475], ["O", 0.7516, 0.0702, 0.7164], ["O", 0.6431, 0.5128, 0.5395], ["Ca", 0.4757, 0.1301, 0.4536], ["Ca", 0.5793, 0.8759, 0.4678], ["O", 0.9425, 0.3731, 0.3239], ["Ca", 0.2482, 0.2345, 0.6499], ["Ca", 0.4676, 0.0243, 0.2015], ["Ca", 0.3463, 0.0248, 0.915]]}, "run_times": ["r²SCAN and HSE06 on the channel's crystal in our DFT code (8 atoms): 8 s on 16 vCPUs (Intel Xeon).", "melt and quench of the insulator on the channel with PET-MAD, 10 runs (284 atoms): 600 to 3,701 s each on 16 vCPUs (AMD EPYC, Intel Xeon).", "r²SCAN relaxation of the stack in our DFT code, 10 runs (380 atoms): 339 to 918 s each on 16 vCPUs (AMD EPYC, Intel Xeon).", "melt, quench and vibrations of the glass with PET-MAD, on its energy's gradient, 6 runs (112 atoms): 2,857 to 2,943 s each on 4 vCPUs (AMD EPYC).", "r²SCAN relaxation of the glass in our DFT code, 6 runs (112 atoms): 102 to 581 s each on 16 vCPUs (AMD EPYC, Intel Xeon).", "levels of the glass in our DFT code, once with HSE06 and twice with dielectric-dependent PBE0, 6 runs (112 atoms): 280 to 497 s each on 16 vCPUs (AMD EPYC)."]}